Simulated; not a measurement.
{"material": "V on β-Ga₂O₃(001)", "family": "contacts to zinc oxide and gallium oxide", "design": {"semiconductor": "beta-Ga2O3", "face": "(001)", "contact": "V"}, "name": "V on β-Ga₂O₃(001)", "semiconductor": "beta-Ga2O3", "semiconductor_face": "(001)", "contact": "V", "contact_structure": "bcc", "contact_space_group": "Im-3m", "spin": "none, so any magnetic order is left out", "terminating_element": null, "segregated_element": null, "method": "Periodic cells of alternating semiconductor and contact, each with two interfaces and its own orientation of the contact, which takes the strain. The learned potential PET-MAD chose each cell's endings and arrangement. The DFT code then relaxed all but the semiconductor's middle in r²SCAN (PAW, 480 eV). A barrier joins r²SCAN's Fermi level to the bulk's HSE06 band edges through the electrostatic potential in that middle. It and the interface energy are means of the cell's two interfaces. The interface energy is against the bulk semiconductor and the strained contact, whose strain energy is the learned potential's, at the chemical potentials given, which are in the middle of any range that is left free, and against the pure element for any added atoms. That with no reservoir has each cell at the potentials that favour it least, of those that the two crystals allow. A relaxation has settled once its forces are under 0.12 eV/Å and the next step promises under 0.03 eV, or once they are under 0.35 eV/Å and two steps have gained under 0.03 eV.", "check_against_measurements": {"summary": "This method failed its comparison with measurements on such contacts. Against published electron barriers of 28 contacts on ZnO and β-Ga₂O₃, it was 0.57 eV off (root mean square), and 0.28 eV too low on average. The difference between two contacts was 0.75 eV off, which is worse than the 0.25 eV of predicting none, as it makes barriers vary with the metal far more than measured ones do. Compounds and interface energies are unchecked. That comparison came before the search was made to favour stoichiometric faces, and a rerun of most of its cases was still worse than predicting none. The calculated gaps of ZnO and β-Ga₂O₃ are only 2.50 and 4.19 eV, against a measured 3.35 (as quoted in Allen's thesis, University of Canterbury, 2008) and 4.88 (as quoted by Mock et al., Physical Review B 96, 245205, 2017), so hole barriers are probably too low. So these values are this method's, and aren't known to be a real contact's.", "properties": {}}, "notes": ["every interface is clean and at 0 K; the search lets the outer 3 to 4 Å of each crystal mix, which for a reactive metal can take up most or all of the contact, as that may be only 11 Å thick", "the search is short and can miss the lowest arrangement, and the barriers have no image lowering or band bending", "the k-mesh is shifted to leave out the zone's centre, so states at a band's very edge aren't sampled; a negative barrier means that the Fermi level lies in the band, and its size is rough", "in choosing the cells, any more or less O than a stoichiometric face has was priced at whichever end of the semiconductor's range of chemical potentials favours it least"], "caution": "Some of these results are doubtful; see the notes after them.", "electron_barrier_eV": 0.01, "hole_barrier_eV": 4.18, "hse06_band_gap_eV": 4.19, "interface_energy_J_per_m2": -1.8, "interface_energy_with_no_reservoir_J_per_m2": 0.32, "values_are": "means over the cells", "cells_without_a_result": 0, "barrier_standard_error_eV": 0.16, "barrier_standard_error_is": "from the 0.27 eV by which such a contact's cells usually scatter", "chemical_potentials_against_the_elements_eV": {"Ga": -2.61, "O": -1.74, "V": 0.0}, "cells": [{"contact_face": "(110)", "contact_strains_percent": [1.9, -3.1], "area_angstrom2": 37.2, "formula": "Ga32O55V42", "electron_barrier_eV": -0.04, "hole_barrier_eV": 4.23, "interface_energy_J_per_m2": -2.33, "rough_electron_barriers_at_the_semiconductors_upper_and_lower_faces_from_the_field_in_its_middle_eV": [-0.22, 0.14], "k_mesh": [4, 4, 1], "largest_force_eV_per_angstrom": 0.1, "relaxation_settled": true, "thickest_mixed_layer_angstrom": 0.6, "contact_atoms": 42, "contact_atoms_over_3.6_angstrom_from_the_semiconductors": 19, "structure_from_the_learned_potential": {"lattice_angstrom": [[-6.077, 0.0, 0.0], [1.519, -6.128, 0.0], [-0.184, -1.415, 38.699]], "species": ["V", "V", "V", "V", "V", "V", "V", "V", "O", "V", "O", "V", "V", "V", "O", "O", "O", "O", "Ga", "Ga", "O", "O", "Ga", "Ga", "O", "O", "O", "O", "Ga", "Ga", "O", "O", "Ga", "Ga", "O", "O", "O", "O", "Ga", "Ga", "O", "O", "Ga", "Ga", "O", "O", "O", "O", "Ga", "Ga", "O", "O", "Ga", "Ga", "O", "O", "O", "O", "Ga", "Ga", "O", "O", "Ga", "Ga", "O", "O", "O", "O", "Ga", "Ga", "O", "O", "Ga", "Ga", "O", "O", "O", "O", "Ga", "Ga", "O", "O", "Ga", "Ga", "O", "O", "O", "O", "Ga", "Ga", "O", "O", "Ga", "Ga", "O", "O", "O", "O", "V", "V", "V", "V", "O", "V", "V", "V", "V", "V", "V", "V", "V", "V", "V", "V", "V", "V", "V", "V", "V", "V", "V", "V", "V", "V", "V", "V", "V", "V", "V"], "cartesian_positions_angstrom": [[0.153, -2.897, -15.223], [-2.894, -2.875, -15.212], [-1.394, -4.916, -15.098], [-4.399, -0.83, -15.097], [-1.388, -0.796, -15.056], [-4.375, -4.93, -14.974], [-1.233, -2.788, -13.137], [-4.588, -2.924, -13.12], [-1.293, -0.834, -13.119], [-3.226, -1.019, -13.006], [-4.441, -4.87, -12.964], [-2.558, -4.656, -12.807], [-0.217, -5.106, -12.677], [-5.546, -0.624, -12.506], [-2.908, -2.72, -11.898], [0.163, -2.379, -11.702], [-3.075, -5.978, -10.908], [-0.032, -5.83, -10.818], [-3.017, -2.833, -10.042], [0.022, -2.882, -9.934], [-4.517, -3.825, -9.819], [-1.52, -3.818, -9.786], [-1.535, -5.716, -9.598], [-4.582, -5.705, -9.549], [-3.044, -1.411, -8.904], [-0.007, -1.418, -8.846], [-3.035, -5.524, -8.175], [0.002, -5.518, -8.137], [-4.56, -1.247, -7.39], [-1.516, -1.243, -7.383], [-4.561, -3.174, -7.166], [-1.519, -3.169, -7.15], [-3.039, -4.18, -6.821], [-0.002, -4.18, -6.799], [0.004, -0.897, -6.269], [-3.041, -0.906, -6.28], [-3.039, -4.642, -5.064], [-0.001, -4.649, -5.05], [0.0, -1.377, -4.484], [-3.038, -1.377, -4.484], [-4.557, -2.371, -4.196], [-1.519, -2.371, -4.196], [-4.557, -4.28, -3.866], [-1.519, -4.28, -3.866], [0.0, -0.043, -3.178], [-3.038, -0.043, -3.178], [-3.038, -4.115, -2.462], [0.0, -4.115, -2.462], [-3.038, -6.005, -1.775], [0.0, -6.005, -1.775], [-4.557, -1.787, -1.445], [-1.519, -1.787, -1.445], [-3.038, -2.78, -1.156], [0.0, -2.78, -1.156], [-4.557, -5.652, -0.616], [-1.519, -5.652, -0.616], [-3.038, -3.248, 0.616], [0.0, -3.248, 0.616], [-4.557, -6.119, 1.156], [-1.519, -6.119, 1.156], [-4.557, -0.985, 1.445], [-1.519, -0.985, 1.445], [-4.557, -2.894, 1.775], [-1.519, -2.894, 1.775], [-4.557, -4.785, 2.462], [-1.519, -4.785, 2.462], [-3.038, -2.729, 3.178], [0.0, -2.729, 3.178], [-3.038, -4.619, 3.866], [0.0, -4.619, 3.866], [-4.557, -0.401, 4.196], [-1.519, -0.401, 4.196], [-3.038, -1.394, 4.484], [0.0, -1.394, 4.484], [-4.558, -4.258, 5.071], [-1.518, -4.257, 5.07], [-3.037, -1.878, 6.274], [-0.003, -1.876, 6.274], [-1.516, -4.709, 6.822], [-4.555, -4.71, 6.825], [-3.035, -5.723, 7.177], [0.002, -5.719, 7.195], [-4.558, -1.526, 7.375], [-1.52, -1.529, 7.383], [-4.557, -3.366, 8.187], [-1.519, -3.379, 8.197], [-0.0, -1.36, 8.848], [-3.029, -1.347, 8.851], [-3.041, -3.158, 9.599], [0.013, -3.161, 9.6], [-3.062, -5.049, 9.81], [0.011, -5.038, 9.853], [-1.524, -6.007, 9.922], [-4.566, -6.048, 9.961], [-1.549, -2.967, 10.978], [-4.503, -2.947, 10.98], [-0.043, -0.562, 11.678], [-3.088, -0.287, 11.706], [-0.124, -2.316, 12.605], [-3.023, -2.209, 12.604], [-1.839, -4.324, 12.688], [-4.231, -4.189, 12.736], [0.012, -4.332, 12.782], [-4.633, -0.265, 12.978], [-1.531, -0.216, 13.012], [-0.016, -4.257, 14.806], [-1.541, -2.266, 14.875], [-4.563, -2.268, 14.881], [-3.048, -4.254, 14.908], [-0.018, -0.229, 14.995], [-3.057, -0.236, 15.003], [-4.57, -4.27, 17.074], [-3.045, -2.259, 17.086], [-4.574, -0.22, 17.078], [-1.533, -4.278, 17.072], [-0.015, -2.279, 17.067], [-1.526, -0.202, 17.076], [-3.053, -4.291, 19.248], [-1.525, -2.247, 19.267], [-3.048, -0.208, 19.246], [-0.011, -4.293, 19.261], [-4.574, -2.246, 19.264], [-0.015, -0.209, 19.248], [-1.536, -4.274, 21.405], [0.0, -2.222, 21.453], [-1.542, -0.24, 21.439], [-4.579, -4.297, 21.418], [-3.063, -2.238, 21.413], [-4.572, -0.216, 21.429]]}, "structure_relaxed_in_r2scan": {"lattice_angstrom": [[-6.077, 0.0, 0.0], [1.519, -6.128, 0.0], [-0.399, -1.531, 38.684]], "species": ["V", "V", "V", "V", "V", "V", "V", "V", "O", "V", "O", "V", "V", "V", "O", "O", "O", "O", "Ga", "Ga", "O", "O", "Ga", "Ga", "O", "O", "O", "O", "Ga", "Ga", "O", "O", "Ga", "Ga", "O", "O", "O", "O", "Ga", "Ga", "O", "O", "Ga", "Ga", "O", "O", "O", "O", "Ga", "Ga", "O", "O", "Ga", "Ga", "O", "O", "O", "O", "Ga", "Ga", "O", "O", "Ga", "Ga", "O", "O", "O", "O", "Ga", "Ga", "O", "O", "Ga", "Ga", "O", "O", "O", "O", "Ga", "Ga", "O", "O", "Ga", "Ga", "O", "O", "O", "O", "Ga", "Ga", "O", "O", "Ga", "Ga", "O", "O", "O", "O", "V", "V", "V", "V", "O", "V", "V", "V", "V", "V", "V", "V", "V", "V", "V", "V", "V", "V", "V", "V", "V", "V", "V", "V", "V", "V", "V", "V", "V", "V", "V"], "cartesian_positions_angstrom": [[0.136, -2.914, -15.224], [-2.914, -2.873, -15.208], [-1.412, -4.931, -15.14], [-4.439, -0.813, -15.111], [-1.399, -0.799, -15.025], [-4.413, -4.93, -14.941], [-1.27, -2.802, -13.112], [-4.636, -2.939, -13.093], [-1.317, -0.838, -13.092], [-3.242, -1.02, -13.079], [-4.489, -4.869, -12.892], [-2.606, -4.674, -12.804], [-0.273, -5.102, -12.849], [-5.61, -0.601, -12.49], [-2.951, -2.675, -11.872], [0.149, -2.332, -11.664], [-3.092, -5.965, -10.866], [-0.012, -5.84, -10.767], [-3.026, -2.817, -10.032], [0.009, -2.882, -9.931], [-4.52, -3.8, -9.734], [-1.534, -3.803, -9.722], [-1.538, -5.716, -9.647], [-4.597, -5.695, -9.557], [-3.045, -1.403, -8.857], [-0.011, -1.423, -8.802], [-3.04, -5.52, -8.138], [0.009, -5.509, -8.088], [-4.561, -1.229, -7.401], [-1.518, -1.222, -7.39], [-4.557, -3.151, -7.078], [-1.521, -3.148, -7.072], [-3.038, -4.175, -6.827], [-0.001, -4.166, -6.798], [0.005, -0.887, -6.241], [-3.043, -0.894, -6.253], [-3.038, -4.626, -5.036], [-0.001, -4.63, -5.021], [0.0, -1.377, -4.484], [-3.038, -1.377, -4.484], [-4.557, -2.371, -4.196], [-1.519, -2.371, -4.196], [-4.557, -4.28, -3.866], [-1.519, -4.28, -3.866], [0.0, -0.043, -3.178], [-3.038, -0.043, -3.178], [-3.038, -4.115, -2.462], [0.0, -4.115, -2.462], [-3.038, -6.005, -1.775], [0.0, -6.005, -1.775], [-4.557, -1.787, -1.445], [-1.519, -1.787, -1.445], [-3.038, -2.78, -1.156], [0.0, -2.78, -1.156], [-4.557, -5.652, -0.616], [-1.519, -5.652, -0.616], [-3.038, -3.248, 0.616], [0.0, -3.248, 0.616], [-4.557, -6.119, 1.156], [-1.519, -6.119, 1.156], [-4.557, -0.985, 1.445], [-1.519, -0.985, 1.445], [-4.557, -2.894, 1.775], [-1.519, -2.894, 1.775], [-4.557, -4.785, 2.462], [-1.519, -4.785, 2.462], [-3.038, -2.729, 3.178], [0.0, -2.729, 3.178], [-3.038, -4.619, 3.866], [0.0, -4.619, 3.866], [-4.557, -0.401, 4.196], [-1.519, -0.401, 4.196], [-3.038, -1.394, 4.484], [0.0, -1.394, 4.484], [-4.557, -4.272, 5.038], [-1.516, -4.272, 5.036], [-3.03, -1.888, 6.245], [0.005, -1.888, 6.246], [-1.513, -4.721, 6.818], [-4.551, -4.72, 6.823], [-3.032, -5.748, 7.079], [0.007, -5.742, 7.107], [-4.549, -1.548, 7.385], [-1.51, -1.553, 7.39], [-4.546, -3.376, 8.136], [-1.509, -3.386, 8.138], [0.02, -1.363, 8.818], [-3.013, -1.345, 8.809], [-3.007, -3.167, 9.611], [0.049, -3.161, 9.648], [-3.031, -5.076, 9.716], [0.035, -5.059, 9.787], [-1.5, -6.023, 9.926], [-4.535, -6.055, 9.961], [-1.513, -2.95, 10.878], [-4.471, -2.943, 10.887], [-0.029, -0.548, 11.677], [-3.083, -0.286, 11.706], [-0.185, -2.232, 12.666], [-2.981, -2.13, 12.68], [-1.823, -4.3, 12.742], [-4.227, -4.11, 12.816], [0.021, -4.21, 12.696], [-4.648, -0.16, 12.976], [-1.524, -0.123, 13.006], [0.015, -4.159, 14.776], [-1.539, -2.193, 14.938], [-4.536, -2.179, 14.887], [-3.028, -4.18, 14.983], [-0.015, -0.145, 15.027], [-3.05, -0.157, 15.018], [-4.572, -4.205, 17.05], [-3.03, -2.187, 17.082], [-4.59, -0.21, 17.107], [-1.518, -4.171, 17.056], [-0.01, -2.206, 17.056], [-1.521, -0.156, 17.087], [-3.112, -4.256, 19.266], [-1.588, -2.266, 19.288], [-3.136, -0.27, 19.24], [-0.085, -4.239, 19.226], [-4.626, -2.238, 19.252], [-0.068, -0.201, 19.257], [-1.712, -4.318, 21.409], [-0.15, -2.281, 21.494], [-1.724, -0.339, 21.432], [-4.747, -4.349, 21.414], [-3.239, -2.323, 21.405], [-4.741, -0.302, 21.434]]}}, {"contact_face": "(110)", "contact_strains_percent": [1.9, -3.1], "area_angstrom2": 55.9, "formula": "Ga48O81V63", "electron_barrier_eV": 0.09, "hole_barrier_eV": 4.1, "interface_energy_J_per_m2": -1.94, "rough_electron_barriers_at_the_semiconductors_upper_and_lower_faces_from_the_field_in_its_middle_eV": [0.5, -0.32], "k_mesh": [4, 4, 1], "largest_force_eV_per_angstrom": 0.082, "relaxation_settled": true, "thickest_mixed_layer_angstrom": 0.3, "contact_atoms": 63, "contact_atoms_over_3.6_angstrom_from_the_semiconductors": 34, "structure_from_the_learned_potential": {"lattice_angstrom": [[4.557, 6.128, 0.0], [-4.557, 6.128, 0.0], [-0.609, 3.422, 38.578]], "species": ["V", "V", "V", "V", "V", "V", "V", "V", "V", "V", "V", "V", "V", "O", "V", "V", "V", "V", "V", "O", "O", "O", "O", "O", "O", "O", "Ga", "Ga", "O", "Ga", "O", "Ga", "O", "Ga", "Ga", "O", "O", "O", "O", "O", "O", "Ga", "Ga", "Ga", "O", "O", "O", "Ga", "Ga", "Ga", "O", "O", "O", "O", "O", "O", "Ga", "Ga", "Ga", "O", "O", "O", "Ga", "Ga", "Ga", "O", "O", "O", "O", "O", "O", "Ga", "Ga", "Ga", "O", "O", "O", "Ga", "Ga", "Ga", "O", "O", "O", "O", "O", "O", "Ga", "Ga", "Ga", "O", "O", "O", "Ga", "Ga", "Ga", "O", "O", "O", "O", "O", "O", "Ga", "Ga", "Ga", "O", "O", "O", "Ga", "Ga", "Ga", "O", "O", "O", "O", "O", "O", "Ga", "Ga", "Ga", "O", "O", "O", "Ga", "Ga", "Ga", "O", "O", "O", "O", "O", "O", "O", "Ga", "Ga", "Ga", "O", "Ga", "O", "Ga", "Ga", "O", "O", "O", "O", "O", "O", "O", "V", "V", "V", "V", "V", "V", "V", "V", "V", "V", "V", "V", "V", "V", "V", "V", "V", "V", "V", "V", "V", "V", "V", "V", "V", "V", "V", "V", "V", "V", "V", "V", "V", "V", "V", "V", "V", "V", "V", "V", "V", "V", "V", "V", "V"], "cartesian_positions_angstrom": [[-1.361, 2.749, -15.098], [-2.381, 5.481, -15.063], [0.625, 9.547, -15.054], [0.173, 4.829, -15.035], [4.189, 6.145, -15.038], [-0.853, 7.51, -14.986], [2.689, 4.137, -14.984], [1.672, 6.863, -14.971], [1.187, 2.035, -14.946], [-1.899, 4.045, -13.094], [0.57, 3.779, -12.979], [0.158, 10.985, -12.942], [-0.786, 1.441, -12.945], [1.185, 1.992, -12.935], [-1.534, 8.94, -12.896], [1.049, 8.194, -12.873], [-0.388, 6.192, -12.763], [2.201, 5.643, -12.753], [-2.728, 6.441, -12.544], [2.625, 8.688, -11.884], [0.016, 9.474, -11.774], [2.013, 3.994, -11.64], [-0.615, 4.578, -11.61], [3.753, 6.12, -11.486], [0.99, 6.66, -11.394], [-2.832, 6.18, -10.682], [-1.402, 3.399, -10.229], [1.597, 3.302, -10.008], [0.082, 2.29, -9.972], [0.072, 9.358, -9.948], [-1.463, 8.368, -9.797], [0.048, 0.376, -9.727], [1.655, 8.572, -9.564], [1.516, 6.672, -9.521], [-1.612, 6.561, -9.292], [-0.024, 10.849, -8.89], [1.522, 4.766, -8.896], [-1.433, 4.691, -8.84], [3.068, 6.742, -8.276], [0.021, 6.77, -8.198], [-3.069, 6.719, -8.068], [3.043, 4.889, -7.429], [0.01, 4.835, -7.408], [-3.043, 4.851, -7.354], [0.009, 2.926, -7.206], [-1.527, 9.078, -7.179], [1.514, 9.09, -7.046], [3.043, 8.065, -6.854], [-0.008, 8.098, -6.779], [-3.044, 8.09, -6.771], [-1.498, 5.229, -6.279], [-0.02, 11.348, -6.28], [1.523, 5.218, -6.296], [3.045, 7.608, -5.086], [-0.009, 7.585, -5.051], [-3.037, 7.6, -5.041], [-1.519, 4.751, -4.484], [0.0, 10.878, -4.484], [1.519, 4.751, -4.484], [-1.519, 9.885, -4.196], [0.0, 3.757, -4.196], [1.519, 9.885, -4.196], [-1.519, 7.976, -3.866], [0.0, 1.848, -3.866], [1.519, 7.976, -3.866], [-1.519, 6.085, -3.178], [0.0, 12.213, -3.178], [1.519, 6.085, -3.178], [3.038, 8.141, -2.462], [0.0, 8.141, -2.462], [-3.038, 8.141, -2.462], [3.038, 6.251, -1.775], [0.0, 6.251, -1.775], [-3.038, 6.251, -1.775], [3.038, 4.341, -1.445], [0.0, 4.341, -1.445], [-3.038, 4.341, -1.445], [-1.519, 3.348, -1.156], [0.0, 9.476, -1.156], [1.519, 3.348, -1.156], [-1.519, 6.604, -0.616], [0.0, 0.476, -0.616], [1.519, 6.604, -0.616], [-1.519, 2.88, 0.616], [0.0, 9.008, 0.616], [1.519, 2.88, 0.616], [-1.519, 6.136, 1.156], [0.0, 0.008, 1.156], [1.519, 6.136, 1.156], [3.038, 5.143, 1.445], [0.0, 5.143, 1.445], [-3.038, 5.143, 1.445], [-1.519, 9.361, 1.775], [0.0, 3.233, 1.775], [1.519, 9.361, 1.775], [-1.519, 7.471, 2.462], [0.0, 1.343, 2.462], [1.519, 7.471, 2.462], [-1.519, 3.399, 3.178], [0.0, 9.527, 3.178], [1.519, 3.399, 3.178], [3.038, 7.636, 3.866], [0.0, 7.636, 3.866], [-3.038, 7.636, 3.866], [3.038, 5.727, 4.196], [0.0, 5.727, 4.196], [-3.038, 5.727, 4.196], [-1.519, 4.734, 4.484], [0.0, 10.861, 4.484], [1.519, 4.734, 4.484], [-1.513, 8.026, 5.036], [-0.009, 1.87, 5.064], [1.522, 8.001, 5.054], [-1.516, 4.241, 6.266], [-0.007, 10.388, 6.277], [1.524, 4.258, 6.273], [-1.513, 7.54, 6.783], [1.525, 7.55, 6.812], [0.001, 1.394, 6.828], [-3.027, 6.503, 7.008], [0.006, 6.525, 7.115], [3.03, 6.541, 7.222], [-0.002, 4.602, 7.372], [-3.037, 4.615, 7.385], [3.04, 4.6, 7.405], [-1.507, 8.861, 8.138], [1.548, 8.896, 8.147], [-0.018, 2.756, 8.169], [1.56, 4.731, 8.862], [-1.482, 4.796, 8.858], [-0.013, 10.899, 8.899], [-3.08, 7.092, 9.493], [-0.019, 9.07, 9.533], [-1.498, 2.97, 9.575], [1.478, 2.88, 9.584], [0.087, 7.195, 9.693], [-1.493, 6.317, 9.884], [3.074, 7.204, 9.97], [1.567, 6.186, 9.952], [-4.538, 6.145, 10.169], [1.514, 9.349, 10.803], [-1.608, 8.946, 10.88], [-0.003, 3.249, 10.942], [-0.738, 11.243, 11.671], [1.257, 5.661, 11.696], [-1.349, 6.155, 11.728], [-3.842, 6.998, 11.824], [1.53, 8.938, 12.608], [-0.977, 9.576, 12.663], [-0.445, 2.095, 12.707], [0.945, 4.031, 12.718], [-2.295, 7.541, 12.789], [0.209, 6.828, 12.869], [-1.528, 4.741, 12.954], [2.683, 6.155, 12.952], [-3.966, 5.546, 13.052], [1.589, 2.738, 14.888], [-0.449, 8.197, 14.905], [0.561, 5.446, 14.921], [2.078, 7.519, 14.933], [3.072, 4.764, 14.939], [-0.939, 3.398, 14.951], [-1.935, 6.144, 14.968], [1.069, 10.188, 14.975], [0.061, 0.724, 14.998], [-0.951, 9.538, 17.074], [-2.467, 7.506, 17.086], [0.067, 6.815, 17.086], [-3.992, 5.454, 17.12], [-1.459, 4.77, 17.111], [1.075, 4.084, 17.076], [1.573, 8.852, 17.082], [-0.458, 2.048, 17.089], [2.587, 6.127, 17.104], [-0.444, 8.18, 19.248], [-1.96, 6.137, 19.256], [0.571, 5.454, 19.254], [1.07, 10.222, 19.252], [-0.954, 3.413, 19.256], [1.579, 2.733, 19.249], [2.079, 7.495, 19.256], [0.054, 0.687, 19.251], [3.095, 4.775, 19.259], [0.077, 6.828, 21.392], [-1.44, 4.791, 21.416], [1.08, 4.098, 21.415], [1.578, 8.884, 21.421], [-0.461, 2.058, 21.402], [-2.48, 7.508, 21.38], [2.57, 6.142, 21.436], [-4.003, 5.458, 21.41], [-0.951, 9.547, 21.428]]}, "structure_relaxed_in_r2scan": {"lattice_angstrom": [[4.557, 6.128, 0.0], [-4.557, 6.128, 0.0], [-0.61, 3.425, 38.502]], "species": ["V", "V", "V", "V", "V", "V", "V", "V", "V", "V", "V", "V", "V", "O", "V", "V", "V", "V", "V", "O", "O", "O", "O", "O", "O", "O", "Ga", "Ga", "O", "Ga", "O", "Ga", "O", "Ga", "Ga", "O", "O", "O", "O", "O", "O", "Ga", "Ga", "Ga", "O", "O", "O", "Ga", "Ga", "Ga", "O", "O", "O", "O", "O", "O", "Ga", "Ga", "Ga", "O", "O", "O", "Ga", "Ga", "Ga", "O", "O", "O", "O", "O", "O", "Ga", "Ga", "Ga", "O", "O", "O", "Ga", "Ga", "Ga", "O", "O", "O", "O", "O", "O", "Ga", "Ga", "Ga", "O", "O", "O", "Ga", "Ga", "Ga", "O", "O", "O", "O", "O", "O", "Ga", "Ga", "Ga", "O", "O", "O", "Ga", "Ga", "Ga", "O", "O", "O", "O", "O", "O", "Ga", "Ga", "Ga", "O", "O", "O", "Ga", "Ga", "Ga", "O", "O", "O", "O", "O", "O", "O", "Ga", "Ga", "Ga", "O", "Ga", "O", "Ga", "Ga", "O", "O", "O", "O", "O", "O", "O", "V", "V", "V", "V", "V", "V", "V", "V", "V", "V", "V", "V", "V", "V", "V", "V", "V", "V", "V", "V", "V", "V", "V", "V", "V", "V", "V", "V", "V", "V", "V", "V", "V", "V", "V", "V", "V", "V", "V", "V", "V", "V", "V", "V", "V"], "cartesian_positions_angstrom": [[-1.378, 2.731, -15.111], [-2.378, 5.437, -15.086], [0.612, 9.544, -15.091], [0.163, 4.814, -15.054], [4.182, 6.138, -15.086], [-0.844, 7.474, -15.013], [2.68, 4.107, -15.005], [1.656, 6.845, -15.007], [1.205, 2.026, -14.947], [-1.906, 4.011, -13.105], [0.568, 3.773, -12.966], [0.166, 10.948, -12.996], [-0.8, 1.416, -13.015], [1.145, 1.982, -12.891], [-1.54, 8.879, -12.889], [1.05, 8.167, -12.879], [-0.352, 6.193, -12.782], [2.192, 5.611, -12.77], [-2.735, 6.424, -12.571], [2.643, 8.657, -11.891], [0.015, 9.462, -11.788], [2.016, 3.965, -11.616], [-0.669, 4.598, -11.616], [3.788, 6.089, -11.541], [1.012, 6.639, -11.373], [-2.814, 6.23, -10.657], [-1.417, 3.404, -10.245], [1.593, 3.295, -9.988], [0.067, 2.295, -9.919], [0.065, 9.393, -9.964], [-1.452, 8.396, -9.722], [0.041, 0.374, -9.818], [1.636, 8.594, -9.55], [1.503, 6.69, -9.515], [-1.615, 6.577, -9.277], [-0.013, 10.88, -8.88], [1.519, 4.754, -8.854], [-1.442, 4.694, -8.813], [3.042, 6.751, -8.246], [0.02, 6.77, -8.161], [-3.037, 6.73, -8.022], [3.04, 4.913, -7.439], [0.012, 4.841, -7.412], [-3.039, 4.868, -7.368], [0.008, 2.938, -7.132], [-1.521, 9.107, -7.103], [1.514, 9.11, -7.0], [3.037, 8.071, -6.861], [-0.005, 8.107, -6.783], [-3.036, 8.098, -6.766], [-1.494, 5.228, -6.256], [-0.019, 11.358, -6.263], [1.522, 5.23, -6.271], [3.043, 7.627, -5.06], [-0.008, 7.609, -5.027], [-3.036, 7.62, -5.013], [-1.519, 4.751, -4.484], [0.0, 10.878, -4.484], [1.519, 4.751, -4.484], [-1.519, 9.885, -4.196], [0.0, 3.757, -4.196], [1.519, 9.885, -4.196], [-1.519, 7.976, -3.866], [0.0, 1.848, -3.866], [1.519, 7.976, -3.866], [-1.519, 6.085, -3.178], [0.0, 12.213, -3.178], [1.519, 6.085, -3.178], [3.038, 8.141, -2.462], [0.0, 8.141, -2.462], [-3.038, 8.141, -2.462], [3.038, 6.251, -1.775], [0.0, 6.251, -1.775], [-3.038, 6.251, -1.775], [3.038, 4.341, -1.445], [0.0, 4.341, -1.445], [-3.038, 4.341, -1.445], [-1.519, 3.348, -1.156], [0.0, 9.476, -1.156], [1.519, 3.348, -1.156], [-1.519, 6.604, -0.616], [0.0, 0.476, -0.616], [1.519, 6.604, -0.616], [-1.519, 2.88, 0.616], [0.0, 9.008, 0.616], [1.519, 2.88, 0.616], [-1.519, 6.136, 1.156], [0.0, 0.008, 1.156], [1.519, 6.136, 1.156], [3.038, 5.143, 1.445], [0.0, 5.143, 1.445], [-3.038, 5.143, 1.445], [-1.519, 9.361, 1.775], [0.0, 3.233, 1.775], [1.519, 9.361, 1.775], [-1.519, 7.471, 2.462], [0.0, 1.343, 2.462], [1.519, 7.471, 2.462], [-1.519, 3.399, 3.178], [0.0, 9.527, 3.178], [1.519, 3.399, 3.178], [3.038, 7.636, 3.866], [0.0, 7.636, 3.866], [-3.038, 7.636, 3.866], [3.038, 5.727, 4.196], [0.0, 5.727, 4.196], [-3.038, 5.727, 4.196], [-1.519, 4.734, 4.484], [0.0, 10.861, 4.484], [1.519, 4.734, 4.484], [-1.514, 8.003, 5.013], [-0.006, 1.853, 5.038], [1.521, 7.986, 5.026], [-1.516, 4.242, 6.247], [-0.004, 10.386, 6.257], [1.524, 4.247, 6.248], [-1.516, 7.524, 6.787], [1.522, 7.543, 6.811], [0.004, 1.387, 6.831], [-3.03, 6.488, 6.96], [0.007, 6.506, 7.041], [3.031, 6.521, 7.134], [0.002, 4.588, 7.386], [-3.038, 4.603, 7.408], [3.04, 4.586, 7.414], [-1.51, 8.858, 8.097], [1.545, 8.886, 8.111], [-0.018, 2.748, 8.132], [1.546, 4.731, 8.829], [-1.496, 4.79, 8.835], [-0.017, 10.893, 8.876], [-3.086, 7.077, 9.471], [-0.036, 9.055, 9.546], [-1.5, 2.959, 9.585], [1.474, 2.866, 9.596], [0.059, 7.169, 9.633], [-1.512, 6.295, 9.916], [3.067, 7.188, 9.888], [1.551, 6.186, 9.943], [-4.548, 6.142, 10.186], [1.498, 9.319, 10.756], [-1.595, 8.966, 10.836], [0.008, 3.235, 10.879], [-0.766, 11.274, 11.68], [1.237, 5.698, 11.686], [-1.364, 6.146, 11.752], [-3.843, 6.998, 11.817], [1.562, 8.974, 12.6], [-0.961, 9.601, 12.675], [-0.416, 2.131, 12.711], [0.922, 4.078, 12.724], [-2.304, 7.594, 12.814], [0.188, 6.91, 12.883], [-1.563, 4.781, 13.044], [2.652, 6.201, 12.972], [-3.992, 5.577, 13.078], [1.598, 2.759, 14.893], [-0.43, 8.23, 14.923], [0.571, 5.475, 14.959], [2.084, 7.557, 14.966], [3.069, 4.812, 14.969], [-0.93, 3.414, 14.983], [-1.916, 6.174, 15.021], [1.07, 10.247, 15.027], [0.071, 0.747, 15.024], [-0.95, 9.547, 17.041], [-2.443, 7.495, 17.065], [0.076, 6.815, 17.085], [-4.001, 5.46, 17.154], [-1.436, 4.772, 17.13], [1.099, 4.083, 17.07], [1.552, 8.874, 17.044], [-0.459, 2.06, 17.031], [2.563, 6.133, 17.103], [-0.418, 8.151, 19.214], [-1.944, 6.111, 19.236], [0.598, 5.423, 19.245], [1.044, 10.22, 19.214], [-0.948, 3.402, 19.221], [1.617, 2.704, 19.193], [2.059, 7.482, 19.201], [0.046, 0.686, 19.199], [3.091, 4.753, 19.23], [0.105, 6.794, 21.341], [-1.445, 4.781, 21.359], [1.107, 4.067, 21.357], [1.567, 8.864, 21.342], [-0.486, 2.047, 21.316], [-2.483, 7.482, 21.292], [2.569, 6.12, 21.382], [-4.032, 5.456, 21.353], [-0.933, 9.518, 21.368]]}}, {"contact_face": "(110)", "contact_strains_percent": [5.9, -6.8], "area_angstrom2": 37.2, "formula": "Ga32O52V42", "electron_barrier_eV": -0.03, "hole_barrier_eV": 4.21, "interface_energy_J_per_m2": -1.14, "k_mesh": [4, 4, 1], "largest_force_eV_per_angstrom": 0.095, "relaxation_settled": true, "thickest_mixed_layer_angstrom": 0.1, "contact_atoms": 42, "contact_atoms_over_3.6_angstrom_from_the_semiconductors": 20, "structure_from_the_learned_potential": {"lattice_angstrom": [[-6.077, 0.0, 0.0], [1.519, -6.128, 0.0], [0.905, -0.759, 38.431]], "species": ["V", "V", "V", "V", "V", "V", "V", "V", "O", "V", "V", "V", "V", "O", "O", "O", "Ga", "Ga", "O", "O", "Ga", "Ga", "O", "O", "O", "O", "Ga", "Ga", "O", "O", "Ga", "Ga", "O", "O", "O", "O", "Ga", "Ga", "O", "O", "Ga", "Ga", "O", "O", "O", "O", "Ga", "Ga", "O", "O", "Ga", "Ga", "O", "O", "O", "O", "Ga", "Ga", "O", "O", "Ga", "Ga", "O", "O", "O", "O", "Ga", "Ga", "O", "O", "Ga", "Ga", "O", "O", "O", "O", "Ga", "Ga", "O", "O", "Ga", "Ga", "O", "O", "O", "O", "Ga", "Ga", "O", "O", "Ga", "Ga", "O", "O", "O", "V", "V", "V", "V", "O", "V", "V", "V", "V", "V", "V", "V", "V", "V", "V", "V", "V", "V", "V", "V", "V", "V", "V", "V", "V", "V", "V", "V", "V", "V", "V"], "cartesian_positions_angstrom": [[-0.459, -3.015, -14.871], [-2.713, -2.006, -14.874], [-1.958, -5.1, -14.842], [-5.018, -0.978, -14.792], [0.286, -6.103, -14.786], [-4.267, -4.076, -14.766], [-2.309, -3.557, -12.887], [-4.687, -2.227, -12.768], [-4.213, -4.062, -12.764], [-0.079, -4.566, -12.722], [-0.92, -1.492, -12.59], [-3.123, -0.319, -12.508], [-3.853, -5.875, -12.475], [-2.824, -2.127, -11.626], [0.344, -5.958, -11.255], [-2.866, -5.954, -10.757], [0.076, -2.716, -10.4], [-2.973, -2.857, -9.918], [-4.524, -3.815, -9.842], [-1.403, -3.8, -9.824], [-4.532, -5.709, -9.548], [-1.569, -5.621, -9.37], [0.023, -1.426, -8.924], [-3.004, -1.395, -8.81], [0.017, -5.521, -8.199], [-3.05, -5.499, -8.102], [-1.504, -1.287, -7.418], [-4.566, -1.28, -7.402], [-1.526, -3.202, -7.16], [-4.551, -3.186, -7.155], [0.006, -4.175, -6.83], [-3.045, -4.165, -6.76], [-0.005, -0.92, -6.287], [-3.032, -0.917, -6.279], [-3.04, -4.666, -5.032], [0.001, -4.642, -5.07], [0.0, -1.377, -4.484], [-3.038, -1.377, -4.484], [-4.557, -2.371, -4.196], [-1.519, -2.371, -4.196], [-4.557, -4.28, -3.866], [-1.519, -4.28, -3.866], [0.0, -0.043, -3.178], [-3.038, -0.043, -3.178], [-3.038, -4.115, -2.462], [0.0, -4.115, -2.462], [-3.038, -6.005, -1.775], [0.0, -6.005, -1.775], [-4.557, -1.787, -1.445], [-1.519, -1.787, -1.445], [-3.038, -2.78, -1.156], [0.0, -2.78, -1.156], [-4.557, -5.652, -0.616], [-1.519, -5.652, -0.616], [-3.038, -3.248, 0.616], [0.0, -3.248, 0.616], [-4.557, -6.119, 1.156], [-1.519, -6.119, 1.156], [-4.557, -0.985, 1.445], [-1.519, -0.985, 1.445], [-4.557, -2.894, 1.775], [-1.519, -2.894, 1.775], [-4.557, -4.785, 2.462], [-1.519, -4.785, 2.462], [-3.038, -2.729, 3.178], [0.0, -2.729, 3.178], [-3.038, -4.619, 3.866], [0.0, -4.619, 3.866], [-4.557, -0.401, 4.196], [-1.519, -0.401, 4.196], [-3.038, -1.394, 4.484], [0.0, -1.394, 4.484], [-4.556, -4.234, 5.032], [-1.521, -4.258, 5.071], [-3.034, -1.851, 6.288], [-0.007, -1.855, 6.278], [-4.55, -4.734, 6.759], [-1.524, -4.725, 6.831], [-3.044, -5.714, 7.152], [0.008, -5.699, 7.159], [-4.55, -1.492, 7.402], [-1.535, -1.485, 7.418], [-4.547, -3.399, 8.099], [-1.535, -3.378, 8.197], [-0.034, -1.377, 8.81], [-3.061, -1.345, 8.925], [0.05, -3.279, 9.372], [-3.066, -3.19, 9.548], [-0.114, -5.1, 9.822], [-3.067, -5.086, 9.836], [1.458, -6.041, 9.915], [-3.112, -0.054, 10.396], [-4.727, -2.956, 10.754], [-1.866, -2.938, 11.253], [-0.211, -0.645, 11.621], [-3.74, -3.027, 12.483], [0.092, -2.447, 12.512], [-2.113, -1.281, 12.589], [-1.44, -4.327, 12.718], [-3.378, -4.845, 12.743], [-4.423, -0.547, 12.766], [0.791, -5.345, 12.887], [-3.324, -4.829, 14.757], [-1.802, -2.804, 14.788], [-4.093, -1.799, 14.791], [0.446, -3.807, 14.844], [-0.319, -0.771, 14.871], [-1.057, -5.89, 14.87], [-2.2, -1.261, 17.02], [-4.477, -0.242, 17.02], [0.849, -5.336, 17.031], [-1.462, -4.335, 17.019], [-3.717, -3.289, 16.99], [0.072, -2.293, 17.008], [-1.067, -5.854, 19.226], [-3.342, -4.835, 19.22], [0.46, -3.811, 19.208], [-1.827, -2.792, 19.211], [-4.103, -1.766, 19.22], [-0.302, -0.746, 19.222], [-1.459, -4.332, 21.399], [-3.727, -3.294, 21.412], [0.076, -2.274, 21.414], [-2.203, -1.243, 21.427], [-4.489, -0.244, 21.455], [0.854, -5.333, 21.414]]}, "structure_relaxed_in_r2scan": {"lattice_angstrom": [[-6.077, 0.0, 0.0], [1.519, -6.128, 0.0], [0.923, -0.715, 38.378]], "species": ["V", "V", "V", "V", "V", "V", "V", "V", "O", "V", "V", "V", "V", "O", "O", "O", "Ga", "Ga", "O", "O", "Ga", "Ga", "O", "O", "O", "O", "Ga", "Ga", "O", "O", "Ga", "Ga", "O", "O", "O", "O", "Ga", "Ga", "O", "O", "Ga", "Ga", "O", "O", "O", "O", "Ga", "Ga", "O", "O", "Ga", "Ga", "O", "O", "O", "O", "Ga", "Ga", "O", "O", "Ga", "Ga", "O", "O", "O", "O", "Ga", "Ga", "O", "O", "Ga", "Ga", "O", "O", "O", "O", "Ga", "Ga", "O", "O", "Ga", "Ga", "O", "O", "O", "O", "Ga", "Ga", "O", "O", "Ga", "Ga", "O", "O", "O", "V", "V", "V", "V", "O", "V", "V", "V", "V", "V", "V", "V", "V", "V", "V", "V", "V", "V", "V", "V", "V", "V", "V", "V", "V", "V", "V", "V", "V", "V", "V"], "cartesian_positions_angstrom": [[-0.472, -3.053, -14.848], [-2.71, -2.017, -14.864], [-1.96, -5.133, -14.818], [-5.026, -1.013, -14.807], [0.275, -6.143, -14.78], [-4.279, -4.117, -14.709], [-2.324, -3.622, -12.868], [-4.681, -2.251, -12.763], [-4.232, -4.089, -12.651], [-0.098, -4.554, -12.706], [-0.918, -1.574, -12.576], [-3.135, -0.318, -12.519], [-3.872, -5.919, -12.52], [-2.839, -2.13, -11.608], [0.293, -5.96, -11.173], [-2.895, -5.938, -10.721], [0.072, -2.705, -10.382], [-2.984, -2.848, -9.915], [-4.534, -3.796, -9.773], [-1.414, -3.775, -9.762], [-4.536, -5.704, -9.598], [-1.56, -5.614, -9.399], [0.023, -1.405, -8.857], [-3.002, -1.39, -8.783], [0.011, -5.507, -8.172], [-3.024, -5.486, -8.073], [-1.492, -1.261, -7.427], [-4.565, -1.25, -7.411], [-1.517, -3.169, -7.077], [-4.548, -3.158, -7.073], [0.01, -4.165, -6.839], [-3.037, -4.155, -6.767], [0.0, -0.892, -6.254], [-3.026, -0.905, -6.254], [-3.038, -4.641, -5.01], [0.003, -4.624, -5.047], [0.0, -1.377, -4.484], [-3.038, -1.377, -4.484], [-4.557, -2.371, -4.196], [-1.519, -2.371, -4.196], [-4.557, -4.28, -3.866], [-1.519, -4.28, -3.866], [0.0, -0.043, -3.178], [-3.038, -0.043, -3.178], [-3.038, -4.115, -2.462], [0.0, -4.115, -2.462], [-3.038, -6.005, -1.775], [0.0, -6.005, -1.775], [-4.557, -1.787, -1.445], [-1.519, -1.787, -1.445], [-3.038, -2.78, -1.156], [0.0, -2.78, -1.156], [-4.557, -5.652, -0.616], [-1.519, -5.652, -0.616], [-3.038, -3.248, 0.616], [0.0, -3.248, 0.616], [-4.557, -6.119, 1.156], [-1.519, -6.119, 1.156], [-4.557, -0.985, 1.445], [-1.519, -0.985, 1.445], [-4.557, -2.894, 1.775], [-1.519, -2.894, 1.775], [-4.557, -4.785, 2.462], [-1.519, -4.785, 2.462], [-3.038, -2.729, 3.178], [0.0, -2.729, 3.178], [-3.038, -4.619, 3.866], [0.0, -4.619, 3.866], [-4.557, -0.401, 4.196], [-1.519, -0.401, 4.196], [-3.038, -1.394, 4.484], [0.0, -1.394, 4.484], [-4.557, -4.26, 5.01], [-1.522, -4.276, 5.047], [-3.038, -1.881, 6.254], [-0.012, -1.868, 6.254], [-4.558, -4.747, 6.767], [-1.528, -4.736, 6.839], [-3.046, -5.743, 7.074], [-0.002, -5.732, 7.078], [-4.549, -1.524, 7.411], [-1.546, -1.513, 7.428], [-4.57, -3.415, 8.073], [-1.529, -3.396, 8.173], [-0.035, -1.385, 8.784], [-3.06, -1.37, 8.858], [0.043, -3.29, 9.398], [-3.059, -3.199, 9.6], [-0.104, -5.129, 9.763], [-3.061, -5.108, 9.774], [1.465, -6.056, 9.918], [-3.11, -0.07, 10.384], [-4.701, -2.967, 10.722], [-1.815, -2.946, 11.178], [-0.2, -0.65, 11.61], [-3.725, -2.992, 12.522], [0.096, -2.463, 12.523], [-2.121, -1.208, 12.579], [-1.423, -4.354, 12.71], [-3.365, -4.822, 12.655], [-4.436, -0.532, 12.766], [0.803, -5.287, 12.872], [-3.318, -4.797, 14.714], [-1.796, -2.77, 14.784], [-4.09, -1.773, 14.811], [0.439, -3.782, 14.823], [-0.33, -0.77, 14.868], [-1.047, -5.862, 14.852], [-2.176, -1.194, 16.998], [-4.468, -0.258, 16.998], [0.872, -5.285, 17.004], [-1.48, -4.354, 17.001], [-3.727, -3.237, 16.973], [0.044, -2.316, 17.005], [-1.056, -5.839, 19.196], [-3.337, -4.819, 19.192], [0.459, -3.798, 19.189], [-1.824, -2.773, 19.188], [-4.096, -1.754, 19.193], [-0.292, -0.737, 19.197], [-1.47, -4.35, 21.38], [-3.726, -3.249, 21.386], [0.06, -2.314, 21.386], [-2.16, -1.191, 21.379], [-4.466, -0.27, 21.412], [0.882, -5.282, 21.384]]}}], "notes_on_the_results": {"notes": ["in cell 1 one or more of the contact's atoms have at least four O neighbours, as in their oxide, which the mixed layer's thickness can miss; the barrier is that of this reacted interface", "in cells 1, 2 and 3 the two interfaces together hold much more O than the semiconductor's formula gives, as the search could add and remove atoms; a real contact with less O to draw on could have another barrier", "at electron barriers under 0.31 eV the Fermi level is inside r²SCAN's own conduction band, whose electrons may hold the barrier up", "a negative interface energy may mean that the two crystals gain by reacting, or may come from where a free chemical potential was put in its range. The barrier is that of the arrangements found, and another search could give a different one", "the search could add or remove atoms at the chemical potentials given, as if from a reservoir, and the interface energy includes what that gained; had the two crystals been their only source, with pure elements left over, the same cells would give 0.32 J/m², or less if those elements reacted in turn", "the valence edge is the highest level on the k-mesh, without spin–orbit coupling, so the gap and the hole barrier may be a little over this method's converged values"]}, "run_times": ["structure search with the learned potential PET-MAD, 3 runs (126 to 192 atoms): 425 to 716 s each on 16 vCPUs (AMD EPYC, Intel Xeon).", "r²SCAN relaxation, 3 runs (126 to 192 atoms): 101 to 278 s each on 16 vCPUs (AMD EPYC).", "r²SCAN single point (129 atoms): 468 s on 16 vCPUs (AMD EPYC).", "r²SCAN single point, 2 runs (126 to 192 atoms): 132 to 310 s each on 16 vCPUs (AMD EPYC)."]}